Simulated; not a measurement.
{"material": "amorphous Hf₀.₉Sc₀.₁O₁.₆₇N₀.₁₉ on GaN", "family": "amorphous insulators on GaN and silicon carbide", "design": {"channel": "GaN", "host": "Hf", "guest": "Sc", "share": 0.1, "nitrogen": 0.1}, "what": "one periodic stack of amorphous Hf₀.₉Sc₀.₁O₁.₆₇N₀.₁₉ and GaN(0001), with two interfaces", "formula": "Ga120Hf34Sc4H18N128O71", "method": "Quenched from the melt with the learned potential PET-MAD, and partly relaxed in r²SCAN with the channel's inner planes held. The barriers use this stack's line-up, HSE06 edges for the channel, and dielectric-dependent PBE0 edges for the vibrating glass. The channel is two mirrored halves, whose backs are capped with hydrogen and face each other across a gap.", "check_against_measurements": {"summary": "Barriers for holes were compared with 18 photoemission values from three groups, mostly of simple oxides on GaN. A change of insulator within one group's values was 0.63 eV off, against 1.03 eV for predicting no change, but among the metal oxides alone it was hardly better than predicting no change. Barriers for electrons failed the same check (1.6 eV off, no better than no change), and oxynitrides, the interface's own dipole and the other properties are unchecked.", "properties": {"barrier for holes": {"bar": "missed, with an error in a change of 0.63 eV, where 0.5 was allowed and predicting no change gives 1.03", "least_change_taken_as_resolved": "0.65 eV"}}, "failed": {"barrier for electrons": "an error in a change of 1.63 eV, against a bar of 0.50 and 1.60 for predicting no change"}}, "known_limit": "Against 12 measured cases on GaN and SiC, ten of this method's conduction edges were within about 0.8 eV, as often high as low. MgO's was about 3 eV too low, and that of an oxide of Al and Ti 1.5 eV too high. So a change in the barrier for electrons between insulators was no better than predicting none.", "caveats": ["By our own rule, a cell is partly crystallised if its cations' strongest Bragg peak is over half a perfect crystal's. Glassy ones have 0.15 to 0.4 of it, and some lie between.", "The hybrid's gaps of these glasses can miss those of real films by about 2 eV either way. Silica's is 9.9 eV against a measured 8.9 (Afanas'ev and Stesmans, 2000), and MgO's barriers on GaN are 2.3 eV for holes and 0.1 for electrons, against a measured 1.2 and 2.8 (Supardan and colleagues, 2019)."], "against_photoemission": "This very pair wasn't compared. In the check's HfO₂ on GaN, the barrier for holes is 0.31 eV above the median of 2 series of measurements (whose values span 1.3 eV). Nitrogen moves the valence edge, and this design may miss by another amount.", "quench_ps": 13.8, "partly_crystallised": false, "strongest_bragg_peak_of_the_cations": 0.313, "barriers_ev": {"electrons": 1.756, "holes": 0.337}, "r2scan_gap_at_one_k_point_ev": 1.955, "largest_force_left_ev_angstrom": 0.094, "structure_from_learned_potential": {"lattice_angstrom": [[9.567, 5.524, 0.0], [-9.567, 5.524, 0.0], [0.0, 0.0, 44.755]], "sites_fractional": [["Ga", 0.9977, 0.4963, 0.6265], ["Ga", 0.1645, 0.8327, 0.6253], ["Ga", 0.9967, 0.9997, 0.6262], ["Ga", 0.1663, 0.3343, 0.6282], ["Ga", 0.3346, 0.6697, 0.627], ["Ga", 0.3301, 0.1653, 0.6257], ["Ga", 0.4996, 0.4971, 0.6242], ["Ga", 0.6639, 0.8322, 0.6281], ["Ga", 0.504, 0.001, 0.6255], ["Ga", 0.6641, 0.33, 0.6281], ["Ga", 0.8308, 0.6629, 0.6265], ["Ga", 0.8337, 0.1673, 0.6273], ["N", 0.1664, 0.666, 0.6124], ["N", 0.3338, 0.999, 0.6128], ["N", 0.1639, 0.165, 0.6127], ["N", 0.3337, 0.5031, 0.6127], ["N", 0.5011, 0.8333, 0.6126], ["N", 0.4989, 0.3287, 0.6118], ["N", 0.667, 0.6688, 0.6128], ["N", 0.8291, 0.9969, 0.6127], ["N", 0.6686, 0.1685, 0.6124], ["N", 0.8289, 0.4964, 0.6127], ["N", 0.9966, 0.8317, 0.6125], ["N", 0.0003, 0.3316, 0.6126], ["Ga", 0.1667, 0.6662, 0.5688], ["Ga", 0.3335, 1.0, 0.5687], ["Ga", 0.1662, 0.1668, 0.5689], ["Ga", 0.3327, 0.5004, 0.569], ["Ga", 0.5004, 0.8329, 0.5688], ["Ga", 0.5006, 0.3324, 0.5684], ["Ga", 0.6673, 0.6679, 0.5689], ["Ga", 0.8324, 0.9995, 0.5691], ["Ga", 0.6677, 0.1677, 0.5689], ["Ga", 0.8324, 0.4991, 0.569], ["Ga", 0.9993, 0.8331, 0.5687], ["Ga", 0.0002, 0.3328, 0.5691], ["N", 0.0, 0.5, 0.5546], ["N", 0.1667, 0.8333, 0.5546], ["N", 0.0, 0.0, 0.5546], ["N", 0.1667, 0.3333, 0.5546], ["N", 0.3333, 0.6667, 0.5546], ["N", 0.3333, 0.1667, 0.5546], ["N", 0.5, 0.5, 0.5546], ["N", 0.6667, 0.8333, 0.5546], ["N", 0.5, 0.0, 0.5546], ["N", 0.6667, 0.3333, 0.5546], ["N", 0.8333, 0.6667, 0.5546], ["N", 0.8333, 0.1667, 0.5546], ["Ga", 0.0, 0.5, 0.5109], ["Ga", 0.1667, 0.8333, 0.5109], ["Ga", 0.0, 0.0, 0.5109], ["Ga", 0.1667, 0.3333, 0.5109], ["Ga", 0.3333, 0.6667, 0.5109], ["Ga", 0.3333, 0.1667, 0.5109], ["Ga", 0.5, 0.5, 0.5109], ["Ga", 0.6667, 0.8333, 0.5109], ["Ga", 0.5, 0.0, 0.5109], ["Ga", 0.6667, 0.3333, 0.5109], ["Ga", 0.8333, 0.6667, 0.5109], ["Ga", 0.8333, 0.1667, 0.5109], ["N", 0.1667, 0.6667, 0.4966], ["N", 0.3333, 1.0, 0.4966], ["N", 0.1667, 0.1667, 0.4966], ["N", 0.3333, 0.5, 0.4966], ["N", 0.5, 0.8333, 0.4966], ["N", 0.5, 0.3333, 0.4966], ["N", 0.6667, 0.6667, 0.4966], ["N", 0.8333, 1.0, 0.4966], ["N", 0.6667, 0.1667, 0.4966], ["N", 0.8333, 0.5, 0.4966], ["N", 0.0, 0.8333, 0.4966], ["N", 1.0, 0.3333, 0.4966], ["Ga", 0.1667, 0.6667, 0.4528], ["Ga", 0.3333, 1.0, 0.4528], ["Ga", 0.1667, 0.1667, 0.4528], ["Ga", 0.3333, 0.5, 0.4528], ["Ga", 0.5, 0.8333, 0.4528], ["Ga", 0.5, 0.3333, 0.4528], ["Ga", 0.6667, 0.6667, 0.4528], ["Ga", 0.8333, 1.0, 0.4528], ["Ga", 0.6667, 0.1667, 0.4528], ["Ga", 0.8333, 0.5, 0.4528], ["Ga", 0.0, 0.8333, 0.4528], ["Ga", 1.0, 0.3333, 0.4528], ["N", 0.0, 0.5, 0.4385], ["N", 0.1667, 0.8333, 0.4385], ["N", 0.0, 0.0, 0.4385], ["N", 0.1667, 0.3333, 0.4385], ["N", 0.3333, 0.6667, 0.4385], ["N", 0.3333, 0.1667, 0.4385], ["N", 0.5, 0.5, 0.4385], ["N", 0.6667, 0.8333, 0.4385], ["N", 0.5, 0.0, 0.4385], ["N", 0.6667, 0.3333, 0.4385], ["N", 0.8333, 0.6667, 0.4385], ["N", 0.8333, 0.1667, 0.4385], ["Ga", 0.0, 0.5, 0.3948], ["Ga", 0.1667, 0.8333, 0.3948], ["Ga", 0.0, 0.0, 0.3948], ["Ga", 0.1667, 0.3333, 0.3948], ["Ga", 0.3333, 0.6667, 0.3948], ["Ga", 0.3333, 0.1667, 0.3948], ["Ga", 0.5, 0.5, 0.3948], ["Ga", 0.6667, 0.8333, 0.3948], ["Ga", 0.5, 0.0, 0.3948], ["Ga", 0.6667, 0.3333, 0.3948], ["Ga", 0.8333, 0.6667, 0.3948], ["Ga", 0.8333, 0.1667, 0.3948], ["N", 0.1667, 0.6667, 0.3805], ["N", 0.3333, 1.0, 0.3805], ["N", 0.1667, 0.1667, 0.3805], ["N", 0.3333, 0.5, 0.3805], ["N", 0.5, 0.8333, 0.3805], ["N", 0.5, 0.3333, 0.3805], ["N", 0.6667, 0.6667, 0.3805], ["N", 0.8333, 1.0, 0.3805], ["N", 0.6667, 0.1667, 0.3805], ["N", 0.8333, 0.5, 0.3805], ["N", 0.0, 0.8333, 0.3805], ["N", 1.0, 0.3333, 0.3805], ["H", 0.3333, 1.0, 0.3577], ["H", 0.1667, 0.1667, 0.3577], ["H", 0.3333, 0.5, 0.3577], ["H", 0.5, 0.8333, 0.3577], ["H", 0.6667, 0.6667, 0.3577], ["H", 0.6667, 0.1667, 0.3577], ["H", 0.8333, 0.5, 0.3577], ["H", 0.0, 0.8333, 0.3577], ["H", 1.0, 0.3333, 0.3577], ["Ga", 0.0031, 0.5017, 0.0079], ["Ga", 0.1805, 0.842, 0.0008], ["Ga", 0.003, 0.998, 0.9997], ["Ga", 0.1672, 0.3322, 0.9988], ["Ga", 0.3382, 0.6653, 0.995], ["Ga", 0.3389, 0.1717, 0.9995], ["Ga", 0.5032, 0.5049, 0.002], ["Ga", 0.6683, 0.838, 0.0009], ["Ga", 0.5026, 0.0025, 0.9981], ["Ga", 0.6702, 0.3321, 0.0016], ["Ga", 0.8419, 0.6757, 0.0018], ["Ga", 0.8362, 0.1628, 0.0003], ["N", 0.1728, 0.667, 0.0136], ["N", 0.3434, 0.0101, 0.0154], ["N", 0.1694, 0.1681, 0.0135], ["N", 0.3327, 0.4996, 0.0134], ["N", 0.4961, 0.8329, 0.0133], ["N", 0.5059, 0.3391, 0.0148], ["N", 0.672, 0.6722, 0.015], ["N", 0.8376, 0.9987, 0.0154], ["N", 0.6719, 0.1669, 0.0145], ["N", 0.8361, 0.5034, 0.0148], ["N", 0.0107, 0.8363, 0.0147], ["N", 0.0013, 0.333, 0.0144], ["Ga", 0.1702, 0.6689, 0.0583], ["Ga", 0.3359, 0.0024, 0.0582], ["Ga", 0.1674, 0.1667, 0.0574], ["Ga", 0.3328, 0.5004, 0.0574], ["Ga", 0.4987, 0.8334, 0.0571], ["Ga", 0.4999, 0.3335, 0.0582], ["Ga", 0.6671, 0.6678, 0.0585], ["Ga", 0.8338, 0.9993, 0.0583], ["Ga", 0.6667, 0.1656, 0.0579], ["Ga", 0.832, 0.5002, 0.0592], ["Ga", 0.002, 0.8345, 0.0582], ["Ga", 0.0001, 0.3311, 0.0588], ["N", 0.0, 0.5, 0.0723], ["N", 0.1667, 0.8333, 0.0723], ["N", 0.0, 0.0, 0.0723], ["N", 0.1667, 0.3333, 0.0723], ["N", 0.3333, 0.6667, 0.0723], ["N", 0.3333, 0.1667, 0.0723], ["N", 0.5, 0.5, 0.0723], ["N", 0.6667, 0.8333, 0.0723], ["N", 0.5, 0.0, 0.0723], ["N", 0.6667, 0.3333, 0.0723], ["N", 0.8333, 0.6667, 0.0723], ["N", 0.8333, 0.1667, 0.0723], ["Ga", 0.0, 0.5, 0.1161], ["Ga", 0.1667, 0.8333, 0.1161], ["Ga", 0.0, 0.0, 0.1161], ["Ga", 0.1667, 0.3333, 0.1161], ["Ga", 0.3333, 0.6667, 0.1161], ["Ga", 0.3333, 0.1667, 0.1161], ["Ga", 0.5, 0.5, 0.1161], ["Ga", 0.6667, 0.8333, 0.1161], ["Ga", 0.5, 0.0, 0.1161], ["Ga", 0.6667, 0.3333, 0.1161], ["Ga", 0.8333, 0.6667, 0.1161], ["Ga", 0.8333, 0.1667, 0.1161], ["N", 0.1667, 0.6667, 0.1304], ["N", 0.3333, 1.0, 0.1304], ["N", 0.1667, 0.1667, 0.1304], ["N", 0.3333, 0.5, 0.1304], ["N", 0.5, 0.8333, 0.1304], ["N", 0.5, 0.3333, 0.1304], ["N", 0.6667, 0.6667, 0.1304], ["N", 0.8333, 1.0, 0.1304], ["N", 0.6667, 0.1667, 0.1304], ["N", 0.8333, 0.5, 0.1304], ["N", 0.0, 0.8333, 0.1304], ["N", 1.0, 0.3333, 0.1304], ["Ga", 0.1667, 0.6667, 0.1741], ["Ga", 0.3333, 1.0, 0.1741], ["Ga", 0.1667, 0.1667, 0.1741], ["Ga", 0.3333, 0.5, 0.1741], ["Ga", 0.5, 0.8333, 0.1741], ["Ga", 0.5, 0.3333, 0.1741], ["Ga", 0.6667, 0.6667, 0.1741], ["Ga", 0.8333, 1.0, 0.1741], ["Ga", 0.6667, 0.1667, 0.1741], ["Ga", 0.8333, 0.5, 0.1741], ["Ga", 0.0, 0.8333, 0.1741], ["Ga", 1.0, 0.3333, 0.1741], ["N", 0.0, 0.5, 0.1884], ["N", 0.1667, 0.8333, 0.1884], ["N", 0.0, 0.0, 0.1884], ["N", 0.1667, 0.3333, 0.1884], ["N", 0.3333, 0.6667, 0.1884], ["N", 0.3333, 0.1667, 0.1884], ["N", 0.5, 0.5, 0.1884], ["N", 0.6667, 0.8333, 0.1884], ["N", 0.5, 0.0, 0.1884], ["N", 0.6667, 0.3333, 0.1884], ["N", 0.8333, 0.6667, 0.1884], ["N", 0.8333, 0.1667, 0.1884], ["Ga", 0.0, 0.5, 0.2321], ["Ga", 0.1667, 0.8333, 0.2321], ["Ga", 0.0, 0.0, 0.2321], ["Ga", 0.1667, 0.3333, 0.2321], ["Ga", 0.3333, 0.6667, 0.2321], ["Ga", 0.3333, 0.1667, 0.2321], ["Ga", 0.5, 0.5, 0.2321], ["Ga", 0.6667, 0.8333, 0.2321], ["Ga", 0.5, 0.0, 0.2321], ["Ga", 0.6667, 0.3333, 0.2321], ["Ga", 0.8333, 0.6667, 0.2321], ["Ga", 0.8333, 0.1667, 0.2321], ["N", 0.1667, 0.6667, 0.2464], ["N", 0.3333, 1.0, 0.2464], ["N", 0.1667, 0.1667, 0.2464], ["N", 0.3333, 0.5, 0.2464], ["N", 0.5, 0.8333, 0.2464], ["N", 0.5, 0.3333, 0.2464], ["N", 0.6667, 0.6667, 0.2464], ["N", 0.8333, 1.0, 0.2464], ["N", 0.6667, 0.1667, 0.2464], ["N", 0.8333, 0.5, 0.2464], ["N", 0.0, 0.8333, 0.2464], ["N", 1.0, 0.3333, 0.2464], ["H", 0.3333, 1.0, 0.2692], ["H", 0.1667, 0.1667, 0.2692], ["H", 0.3333, 0.5, 0.2692], ["H", 0.5, 0.8333, 0.2692], ["H", 0.6667, 0.6667, 0.2692], ["H", 0.6667, 0.1667, 0.2692], ["H", 0.8333, 0.5, 0.2692], ["H", 0.0, 0.8333, 0.2692], ["H", 1.0, 0.3333, 0.2692], ["Hf", 0.0008, 0.869, 0.8389], ["O", 0.3711, 0.0704, 0.9015], ["O", 0.5156, 0.2994, 0.7998], ["O", 0.5218, 0.4856, 0.6644], ["Hf", 0.099, 0.1503, 0.7548], ["Hf", 0.5701, 0.5047, 0.8756], ["O", 0.138, 0.5522, 0.9081], ["O", 0.887, 0.194, 0.9048], ["Hf", 0.0536, 0.5423, 0.7534], ["O", 0.1962, 0.3414, 0.6677], ["O", 0.8518, 0.1392, 0.9603], ["O", 0.6964, 0.5192, 0.7214], ["O", 0.206, 0.5811, 0.7241], ["O", 0.6666, 0.9983, 0.7227], ["Hf", 0.0084, 0.1311, 0.9302], ["O", 0.8414, 0.6779, 0.9603], ["O", 0.384, 0.8016, 0.8389], ["O", 0.2665, 0.621, 0.7884], ["N", 0.0784, 0.9581, 0.7334], ["Hf", 0.9165, 0.8165, 0.9219], ["O", 0.7092, 0.0487, 0.785], ["O", 0.1736, 0.5056, 0.8433], ["O", 0.2492, 0.124, 0.778], ["O", 0.4496, 0.5379, 0.7126], ["O", 0.5153, 0.8566, 0.9084], ["O", 0.4688, 0.7447, 0.7374], ["O", 0.5438, 0.7545, 0.7996], ["Hf", 0.6404, 0.6338, 0.6941], ["N", 0.3684, 0.9503, 0.7159], ["Hf", 0.3683, 0.6193, 0.8284], ["Hf", 0.4575, 0.9692, 0.8707], ["O", 0.5252, 0.5351, 0.9604], ["O", 0.1444, 0.8268, 0.667], ["N", 0.3375, 0.6397, 0.952], ["Sc", 0.6571, 0.6491, 0.8063], ["O", 0.2768, 0.3755, 0.81], ["O", 0.9743, 0.9799, 0.6681], ["Hf", 0.5117, 0.1843, 0.9339], ["O", 0.3784, 0.9613, 0.7875], ["O", 0.8187, 0.8696, 0.8347], ["O", 0.5067, 0.5142, 0.7716], ["O", 0.0025, 0.9814, 0.9591], ["O", 0.0072, 0.8776, 0.7949], ["Sc", 0.3399, 0.3465, 0.6908], ["Hf", 0.1501, 0.6606, 0.6885], ["Hf", 0.9995, 0.8379, 0.6938], ["O", 0.8125, 0.8088, 0.7139], ["N", 0.9938, 0.5036, 0.668], ["Hf", 0.2323, 0.7759, 0.8058], ["O", 0.6604, 0.3131, 0.6714], ["O", 0.4278, 0.0832, 0.8409], ["O", 0.6297, 0.1347, 0.8996], ["N", 0.055, 0.7076, 0.8334], ["O", 0.8326, 0.143, 0.6676], ["O", 0.0494, 0.7177, 0.9237], ["Hf", 0.592, 0.3896, 0.7577], ["O", 0.9944, 0.1454, 0.7943], ["Hf", 0.477, 0.8616, 0.6992], ["Hf", 0.832, 0.0072, 0.6938], ["Hf", 0.4743, 0.1442, 0.6911], ["O", 0.1146, 0.3832, 0.7638], ["Hf", 0.8523, 0.5036, 0.8234], ["O", 0.8932, 0.4601, 0.8696], ["O", 0.2638, 0.8136, 0.8862], ["O", 0.7891, 0.5657, 0.783], ["O", 0.468, 0.2572, 0.7251], ["O", 0.6539, 0.241, 0.7636], ["O", 0.0733, 0.0083, 0.9053], ["O", 0.525, 0.0139, 0.6669], ["O", 0.8812, 0.3861, 0.7295], ["Hf", 0.0828, 0.3604, 0.8103], ["Hf", 0.5421, 0.7058, 0.9288], ["O", 0.648, 0.8219, 0.6726], ["Hf", 0.6302, 0.8585, 0.7633], ["Hf", 0.8149, 0.0378, 0.822], ["Hf", 0.334, 0.5152, 0.7497], ["O", 0.5539, 0.0488, 0.9573], ["O", 0.4164, 0.5389, 0.9005], ["Hf", 0.8328, 0.4758, 0.6946], ["O", 0.5744, 0.3672, 0.9084], ["N", 0.1245, 0.7544, 0.7669], ["Hf", 0.253, 0.1457, 0.8858], ["O", 0.3416, 0.714, 0.6688], ["O", 0.9492, 0.7656, 0.879], ["O", 0.8212, 0.6528, 0.6691], ["O", 0.2595, 0.8628, 0.9642], ["O", 0.1381, 0.317, 0.9576], ["N", 0.695, 0.6546, 0.9093], ["O", 0.3406, 0.1707, 0.6679], ["Hf", 0.2595, 0.9618, 0.7523], ["O", 0.2534, 0.3111, 0.7332], ["O", 0.3968, 0.3139, 0.8606], ["Hf", 0.7012, 0.029, 0.9294], ["Hf", 0.6726, 0.5136, 0.9416], ["Sc", 0.7901, 0.1911, 0.7471], ["Hf", 0.2361, 0.46, 0.9235], ["Hf", 0.8018, 0.2457, 0.8704], ["O", 0.1853, 0.2695, 0.9044], ["Hf", 0.9306, 0.7664, 0.7587], ["O", 0.9668, 0.4505, 0.7949], ["O", 0.8197, 0.9419, 0.9167], ["O", 0.3723, 0.1896, 0.9593], ["Sc", 0.5711, 0.1436, 0.8058], ["O", 0.6639, 0.0427, 0.8482], ["O", 0.938, 0.2229, 0.8426], ["Hf", 0.0552, 0.6539, 0.8796], ["O", 0.9295, 0.1215, 0.7304], ["O", 0.6455, 0.8491, 0.9605], ["N", 0.9933, 0.6644, 0.7171], ["O", 0.6791, 0.345, 0.9601], ["Hf", 0.3305, 0.2289, 0.8177], ["O", 0.7182, 0.5561, 0.8419], ["O", 0.1663, 0.0666, 0.845], ["Hf", 0.2523, 0.7558, 0.9299], ["O", 0.7633, 0.7952, 0.7711], ["O", 0.7326, 0.2956, 0.8299], ["O", 0.5225, 0.6005, 0.8435]]}, "structure_after_r2scan": {"lattice_angstrom": [[9.567, 5.524, 0.0], [-9.567, 5.524, 0.0], [0.0, 0.0, 44.755]], "sites_fractional": [["Ga", 0.9954, 0.4947, 0.6266], ["Ga", 0.1637, 0.832, 0.6253], ["Ga", 0.9956, 0.9989, 0.6262], ["Ga", 0.166, 0.3339, 0.6282], ["Ga", 0.334, 0.6696, 0.6273], ["Ga", 0.3291, 0.1648, 0.6259], ["Ga", 0.4986, 0.4966, 0.6246], ["Ga", 0.663, 0.8319, 0.6284], ["Ga", 0.5029, 0.0012, 0.6258], ["Ga", 0.663, 0.3296, 0.6281], ["Ga", 0.8294, 0.6623, 0.6267], ["Ga", 0.8328, 0.1662, 0.6275], ["N", 0.1654, 0.665, 0.6125], ["N", 0.3328, 0.9986, 0.6128], ["N", 0.1631, 0.1642, 0.6126], ["N", 0.3335, 0.5033, 0.6128], ["N", 0.5004, 0.8336, 0.6127], ["N", 0.4979, 0.3284, 0.6118], ["N", 0.6658, 0.6683, 0.6128], ["N", 0.8282, 0.9962, 0.6127], ["N", 0.6679, 0.1682, 0.6124], ["N", 0.8276, 0.4961, 0.6126], ["N", 0.9958, 0.831, 0.6125], ["N", 0.9994, 0.3306, 0.6125], ["Ga", 0.1667, 0.6661, 0.569], ["Ga", 0.3336, 0.0001, 0.5689], ["Ga", 0.1661, 0.1667, 0.5691], ["Ga", 0.3328, 0.5005, 0.5692], ["Ga", 0.5004, 0.8331, 0.569], ["Ga", 0.5005, 0.3324, 0.5686], ["Ga", 0.6671, 0.6679, 0.5691], ["Ga", 0.8322, 0.9994, 0.5692], ["Ga", 0.6676, 0.1677, 0.5691], ["Ga", 0.8322, 0.4992, 0.5691], ["Ga", 0.9991, 0.833, 0.5689], ["Ga", 0.0001, 0.3327, 0.5693], ["N", 0.0, 0.5, 0.5546], ["N", 0.1667, 0.8333, 0.5546], ["N", 0.0, 0.0, 0.5546], ["N", 0.1667, 0.3333, 0.5546], ["N", 0.3333, 0.6667, 0.5546], ["N", 0.3333, 0.1667, 0.5546], ["N", 0.5, 0.5, 0.5546], ["N", 0.6667, 0.8333, 0.5546], ["N", 0.5, 0.0, 0.5546], ["N", 0.6667, 0.3333, 0.5546], ["N", 0.8333, 0.6667, 0.5546], ["N", 0.8333, 0.1667, 0.5546], ["Ga", 0.0, 0.5, 0.5109], ["Ga", 0.1667, 0.8333, 0.5109], ["Ga", 0.0, 0.0, 0.5109], ["Ga", 0.1667, 0.3333, 0.5109], ["Ga", 0.3333, 0.6667, 0.5109], ["Ga", 0.3333, 0.1667, 0.5109], ["Ga", 0.5, 0.5, 0.5109], ["Ga", 0.6667, 0.8333, 0.5109], ["Ga", 0.5, 0.0, 0.5109], ["Ga", 0.6667, 0.3333, 0.5109], ["Ga", 0.8333, 0.6667, 0.5109], ["Ga", 0.8333, 0.1667, 0.5109], ["N", 0.1667, 0.6667, 0.4966], ["N", 0.3333, 1.0, 0.4966], ["N", 0.1667, 0.1667, 0.4966], ["N", 0.3333, 0.5, 0.4966], ["N", 0.5, 0.8333, 0.4966], ["N", 0.5, 0.3333, 0.4966], ["N", 0.6667, 0.6667, 0.4966], ["N", 0.8333, 1.0, 0.4966], ["N", 0.6667, 0.1667, 0.4966], ["N", 0.8333, 0.5, 0.4966], ["N", 0.0, 0.8333, 0.4966], ["N", 1.0, 0.3333, 0.4966], ["Ga", 0.1667, 0.6667, 0.4528], ["Ga", 0.3333, 1.0, 0.4528], ["Ga", 0.1667, 0.1667, 0.4528], ["Ga", 0.3333, 0.5, 0.4528], ["Ga", 0.5, 0.8333, 0.4528], ["Ga", 0.5, 0.3333, 0.4528], ["Ga", 0.6667, 0.6667, 0.4528], ["Ga", 0.8333, 1.0, 0.4528], ["Ga", 0.6667, 0.1667, 0.4528], ["Ga", 0.8333, 0.5, 0.4528], ["Ga", 0.0, 0.8333, 0.4528], ["Ga", 1.0, 0.3333, 0.4528], ["N", 0.0, 0.5, 0.4385], ["N", 0.1667, 0.8333, 0.4385], ["N", 0.0, 0.0, 0.4385], ["N", 0.1667, 0.3333, 0.4385], ["N", 0.3333, 0.6667, 0.4385], ["N", 0.3333, 0.1667, 0.4385], ["N", 0.5, 0.5, 0.4385], ["N", 0.6667, 0.8333, 0.4385], ["N", 0.5, 0.0, 0.4385], ["N", 0.6667, 0.3333, 0.4385], ["N", 0.8333, 0.6667, 0.4385], ["N", 0.8333, 0.1667, 0.4385], ["Ga", 0.0, 0.5, 0.3948], ["Ga", 0.1667, 0.8333, 0.3948], ["Ga", 0.0, 0.0, 0.3948], ["Ga", 0.1667, 0.3333, 0.3948], ["Ga", 0.3333, 0.6667, 0.3948], ["Ga", 0.3333, 0.1667, 0.3948], ["Ga", 0.5, 0.5, 0.3948], ["Ga", 0.6667, 0.8333, 0.3948], ["Ga", 0.5, 0.0, 0.3948], ["Ga", 0.6667, 0.3333, 0.3948], ["Ga", 0.8333, 0.6667, 0.3948], ["Ga", 0.8333, 0.1667, 0.3948], ["N", 0.1667, 0.6667, 0.3805], ["N", 0.3333, 1.0, 0.3805], ["N", 0.1667, 0.1667, 0.3805], ["N", 0.3333, 0.5, 0.3805], ["N", 0.5, 0.8333, 0.3805], ["N", 0.5, 0.3333, 0.3805], ["N", 0.6667, 0.6667, 0.3805], ["N", 0.8333, 1.0, 0.3805], ["N", 0.6667, 0.1667, 0.3805], ["N", 0.8333, 0.5, 0.3805], ["N", 0.0, 0.8333, 0.3805], ["N", 1.0, 0.3333, 0.3805], ["H", 0.3333, 1.0, 0.3577], ["H", 0.1667, 0.1667, 0.3577], ["H", 0.3333, 0.5, 0.3577], ["H", 0.5, 0.8333, 0.3577], ["H", 0.6667, 0.6667, 0.3577], ["H", 0.6667, 0.1667, 0.3577], ["H", 0.8333, 0.5, 0.3577], ["H", 0.0, 0.8333, 0.3577], ["H", 1.0, 0.3333, 0.3577], ["Ga", 0.0012, 0.5011, 0.0074], ["Ga", 0.1773, 0.8408, 0.0005], ["Ga", 0.0003, 0.9972, 0.9992], ["Ga", 0.1648, 0.3313, 0.9985], ["Ga", 0.3358, 0.6644, 0.9948], ["Ga", 0.3361, 0.1706, 0.9992], ["Ga", 0.501, 0.504, 0.0017], ["Ga", 0.6658, 0.8372, 0.0007], ["Ga", 0.5006, 0.0017, 0.9981], ["Ga", 0.6676, 0.331, 0.0013], ["Ga", 0.8393, 0.6747, 0.0013], ["Ga", 0.8338, 0.1621, 0.0], ["N", 0.1709, 0.6666, 0.0135], ["N", 0.3411, 0.0088, 0.0151], ["N", 0.1668, 0.167, 0.0134], ["N", 0.3307, 0.4985, 0.0134], ["N", 0.4941, 0.8324, 0.0135], ["N", 0.5036, 0.338, 0.0147], ["N", 0.67, 0.6716, 0.0149], ["N", 0.8355, 0.9981, 0.0152], ["N", 0.6699, 0.1663, 0.0144], ["N", 0.8341, 0.5025, 0.0146], ["N", 0.0079, 0.8356, 0.0145], ["N", 0.9993, 0.3323, 0.0143], ["Ga", 0.1701, 0.6688, 0.058], ["Ga", 0.3357, 0.0023, 0.0579], ["Ga", 0.167, 0.1665, 0.0572], ["Ga", 0.3325, 0.5003, 0.0572], ["Ga", 0.4984, 0.8333, 0.057], ["Ga", 0.4996, 0.3335, 0.058], ["Ga", 0.6669, 0.6679, 0.0582], ["Ga", 0.8336, 0.9991, 0.0581], ["Ga", 0.6665, 0.1656, 0.0578], ["Ga", 0.8317, 0.5002, 0.0588], ["Ga", 0.0017, 0.8345, 0.058], ["Ga", 0.9999, 0.3311, 0.0585], ["N", 0.0, 0.5, 0.0723], ["N", 0.1667, 0.8333, 0.0723], ["N", 0.0, 0.0, 0.0723], ["N", 0.1667, 0.3333, 0.0723], ["N", 0.3333, 0.6667, 0.0723], ["N", 0.3333, 0.1667, 0.0723], ["N", 0.5, 0.5, 0.0723], ["N", 0.6667, 0.8333, 0.0723], ["N", 0.5, 0.0, 0.0723], ["N", 0.6667, 0.3333, 0.0723], ["N", 0.8333, 0.6667, 0.0723], ["N", 0.8333, 0.1667, 0.0723], ["Ga", 0.0, 0.5, 0.1161], ["Ga", 0.1667, 0.8333, 0.1161], ["Ga", 0.0, 0.0, 0.1161], ["Ga", 0.1667, 0.3333, 0.1161], ["Ga", 0.3333, 0.6667, 0.1161], ["Ga", 0.3333, 0.1667, 0.1161], ["Ga", 0.5, 0.5, 0.1161], ["Ga", 0.6667, 0.8333, 0.1161], ["Ga", 0.5, 0.0, 0.1161], ["Ga", 0.6667, 0.3333, 0.1161], ["Ga", 0.8333, 0.6667, 0.1161], ["Ga", 0.8333, 0.1667, 0.1161], ["N", 0.1667, 0.6667, 0.1304], ["N", 0.3333, 1.0, 0.1304], ["N", 0.1667, 0.1667, 0.1304], ["N", 0.3333, 0.5, 0.1304], ["N", 0.5, 0.8333, 0.1304], ["N", 0.5, 0.3333, 0.1304], ["N", 0.6667, 0.6667, 0.1304], ["N", 0.8333, 1.0, 0.1304], ["N", 0.6667, 0.1667, 0.1304], ["N", 0.8333, 0.5, 0.1304], ["N", 0.0, 0.8333, 0.1304], ["N", 1.0, 0.3333, 0.1304], ["Ga", 0.1667, 0.6667, 0.1741], ["Ga", 0.3333, 1.0, 0.1741], ["Ga", 0.1667, 0.1667, 0.1741], ["Ga", 0.3333, 0.5, 0.1741], ["Ga", 0.5, 0.8333, 0.1741], ["Ga", 0.5, 0.3333, 0.1741], ["Ga", 0.6667, 0.6667, 0.1741], ["Ga", 0.8333, 1.0, 0.1741], ["Ga", 0.6667, 0.1667, 0.1741], ["Ga", 0.8333, 0.5, 0.1741], ["Ga", 0.0, 0.8333, 0.1741], ["Ga", 1.0, 0.3333, 0.1741], ["N", 0.0, 0.5, 0.1884], ["N", 0.1667, 0.8333, 0.1884], ["N", 0.0, 0.0, 0.1884], ["N", 0.1667, 0.3333, 0.1884], ["N", 0.3333, 0.6667, 0.1884], ["N", 0.3333, 0.1667, 0.1884], ["N", 0.5, 0.5, 0.1884], ["N", 0.6667, 0.8333, 0.1884], ["N", 0.5, 0.0, 0.1884], ["N", 0.6667, 0.3333, 0.1884], ["N", 0.8333, 0.6667, 0.1884], ["N", 0.8333, 0.1667, 0.1884], ["Ga", 0.0, 0.5, 0.2321], ["Ga", 0.1667, 0.8333, 0.2321], ["Ga", 0.0, 0.0, 0.2321], ["Ga", 0.1667, 0.3333, 0.2321], ["Ga", 0.3333, 0.6667, 0.2321], ["Ga", 0.3333, 0.1667, 0.2321], ["Ga", 0.5, 0.5, 0.2321], ["Ga", 0.6667, 0.8333, 0.2321], ["Ga", 0.5, 0.0, 0.2321], ["Ga", 0.6667, 0.3333, 0.2321], ["Ga", 0.8333, 0.6667, 0.2321], ["Ga", 0.8333, 0.1667, 0.2321], ["N", 0.1667, 0.6667, 0.2464], ["N", 0.3333, 1.0, 0.2464], ["N", 0.1667, 0.1667, 0.2464], ["N", 0.3333, 0.5, 0.2464], ["N", 0.5, 0.8333, 0.2464], ["N", 0.5, 0.3333, 0.2464], ["N", 0.6667, 0.6667, 0.2464], ["N", 0.8333, 1.0, 0.2464], ["N", 0.6667, 0.1667, 0.2464], ["N", 0.8333, 0.5, 0.2464], ["N", 0.0, 0.8333, 0.2464], ["N", 1.0, 0.3333, 0.2464], ["H", 0.3333, 1.0, 0.2692], ["H", 0.1667, 0.1667, 0.2692], ["H", 0.3333, 0.5, 0.2692], ["H", 0.5, 0.8333, 0.2692], ["H", 0.6667, 0.6667, 0.2692], ["H", 0.6667, 0.1667, 0.2692], ["H", 0.8333, 0.5, 0.2692], ["H", 0.0, 0.8333, 0.2692], ["H", 1.0, 0.3333, 0.2692], ["Hf", 0.9905, 0.8654, 0.838], ["O", 0.3603, 0.0672, 0.9015], ["O", 0.5056, 0.2946, 0.7995], ["O", 0.5198, 0.4858, 0.6646], ["Hf", 0.091, 0.1503, 0.7551], ["Hf", 0.5602, 0.4999, 0.8755], ["O", 0.1334, 0.5522, 0.9076], ["O", 0.8761, 0.1889, 0.9045], ["Hf", 0.046, 0.54, 0.7533], ["O", 0.1965, 0.3414, 0.6675], ["O", 0.8434, 0.1375, 0.96], ["O", 0.6963, 0.5239, 0.7222], ["O", 0.196, 0.5724, 0.7238], ["O", 0.6612, 0.9964, 0.7227], ["Hf", 0.9993, 0.1287, 0.9297], ["O", 0.8371, 0.6744, 0.96], ["O", 0.3738, 0.7961, 0.8387], ["O", 0.257, 0.6157, 0.7872], ["N", 0.0724, 0.9567, 0.7329], ["Hf", 0.9085, 0.812, 0.921], ["O", 0.6972, 0.0465, 0.7853], ["O", 0.1585, 0.5091, 0.8422], ["O", 0.2388, 0.121, 0.7782], ["O", 0.4467, 0.5382, 0.7131], ["O", 0.5041, 0.8531, 0.9087], ["O", 0.4576, 0.7438, 0.7372], ["O", 0.532, 0.7513, 0.8002], ["Hf", 0.6364, 0.634, 0.6945], ["N", 0.3667, 0.9559, 0.7165], ["Hf", 0.357, 0.6131, 0.8279], ["Hf", 0.4476, 0.9645, 0.8702], ["O", 0.5207, 0.5332, 0.9603], ["O", 0.1421, 0.8227, 0.6666], ["N", 0.3298, 0.6366, 0.952], ["Sc", 0.6492, 0.6505, 0.8073], ["O", 0.2633, 0.3702, 0.8118], ["O", 0.9702, 0.9767, 0.6677], ["Hf", 0.5024, 0.181, 0.9335], ["O", 0.368, 0.9545, 0.7876], ["O", 0.8045, 0.8613, 0.8337], ["O", 0.4943, 0.51, 0.7723], ["O", 0.9958, 0.98, 0.9587], ["O", 0.992, 0.8747, 0.794], ["Sc", 0.339, 0.3458, 0.6915], ["Hf", 0.1446, 0.6532, 0.688], ["Hf", 0.9991, 0.837, 0.6935], ["O", 0.8116, 0.808, 0.7136], ["N", 0.9864, 0.4979, 0.6679], ["Hf", 0.2212, 0.7686, 0.8055], ["O", 0.6577, 0.3142, 0.6709], ["O", 0.4196, 0.079, 0.8406], ["O", 0.6196, 0.1312, 0.8994], ["N", 0.0411, 0.7027, 0.8323], ["O", 0.8288, 0.1389, 0.6675], ["O", 0.0409, 0.714, 0.9227], ["Hf", 0.5855, 0.3917, 0.7583], ["O", 0.9785, 0.1403, 0.7939], ["Hf", 0.4718, 0.8638, 0.6996], ["Hf", 0.8285, 0.0045, 0.6941], ["Hf", 0.4724, 0.1467, 0.6917], ["O", 0.1056, 0.3755, 0.7643], ["Hf", 0.8408, 0.4986, 0.823], ["O", 0.8836, 0.4557, 0.8691], ["O", 0.2537, 0.8119, 0.8853], ["O", 0.777, 0.5626, 0.783], ["O", 0.4658, 0.2677, 0.7237], ["O", 0.6428, 0.2372, 0.7626], ["O", 0.0601, 0.0056, 0.9044], ["O", 0.5205, 0.0147, 0.6671], ["O", 0.8731, 0.3829, 0.7296], ["Hf", 0.0694, 0.3549, 0.8105], ["Hf", 0.5374, 0.7045, 0.9285], ["O", 0.6459, 0.8205, 0.6722], ["Hf", 0.6154, 0.8554, 0.7638], ["Hf", 0.8031, 0.0326, 0.822], ["Hf", 0.3245, 0.5118, 0.7495], ["O", 0.5445, 0.0459, 0.9573], ["O", 0.409, 0.5349, 0.901], ["Hf", 0.8273, 0.4744, 0.6951], ["O", 0.568, 0.364, 0.9083], ["N", 0.1138, 0.7508, 0.7667], ["Hf", 0.2417, 0.1416, 0.8856], ["O", 0.3385, 0.7133, 0.6688], ["O", 0.9401, 0.7624, 0.8782], ["O", 0.8171, 0.6515, 0.6689], ["O", 0.2468, 0.8593, 0.9633], ["O", 0.1313, 0.3137, 0.9576], ["N", 0.6877, 0.6511, 0.9092], ["O", 0.3384, 0.1694, 0.6677], ["Hf", 0.2501, 0.9589, 0.7526], ["O", 0.246, 0.3091, 0.733], ["O", 0.3884, 0.3087, 0.8607], ["Hf", 0.6926, 0.0274, 0.9291], ["Hf", 0.6674, 0.5109, 0.9414], ["Sc", 0.7846, 0.1889, 0.7478], ["Hf", 0.2284, 0.4578, 0.9233], ["Hf", 0.7905, 0.2418, 0.8701], ["O", 0.1756, 0.2666, 0.9041], ["Hf", 0.9161, 0.7644, 0.7578], ["O", 0.9544, 0.4441, 0.7941], ["O", 0.8071, 0.9363, 0.9169], ["O", 0.3644, 0.1887, 0.959], ["Sc", 0.5609, 0.1388, 0.805], ["O", 0.6534, 0.0371, 0.8483], ["O", 0.9268, 0.2176, 0.8428], ["Hf", 0.0468, 0.6502, 0.8787], ["O", 0.923, 0.1204, 0.7304], ["O", 0.6375, 0.8462, 0.9607], ["N", 0.9914, 0.6619, 0.7163], ["O", 0.6718, 0.3415, 0.9599], ["Hf", 0.3217, 0.2262, 0.8179], ["O", 0.7052, 0.549, 0.8415], ["O", 0.157, 0.0616, 0.8447], ["Hf", 0.2462, 0.7548, 0.9291], ["O", 0.7476, 0.7909, 0.7702], ["O", 0.7228, 0.2901, 0.8294], ["O", 0.5114, 0.5967, 0.8439]]}, "definitions": "The barrier for holes is the channel's valence edge less the insulator's, and that for electrons is the insulator's conduction edge less the channel's. By our own rule, the glass's valence edge passes over one filled level for every 20 anions, which in oxides usually puts it 0.2 to 0.7 eV under the highest, and with nitrogen can put it further. Its conduction edge passes over up to as many empty levels that are spread over fewer than ten atoms.", "run_times": ["r²SCAN and HSE06 on the channel's crystal (4 atoms): 11 s on 16 vCPUs (Intel Xeon).", "melt, quench and vibrations of the glass with PET-MAD, 6 runs (103 atoms): 1,043 to 2,090 s each on 4 vCPUs (AMD EPYC, Intel Xeon).", "r²SCAN relaxation of the glass in the DFT code, 6 runs (103 atoms): 337 to 747 s each on 16 vCPUs (AMD EPYC, Intel Xeon).", "levels of the glass in the DFT code, once with HSE06 and twice with dielectric-dependent PBE0, 6 runs (103 atoms): 491 to 1,050 s each on 16 vCPUs (AMD EPYC, Intel Xeon).", "melt and quench of the insulator on the channel with PET-MAD, 10 runs (285 atoms): 901 to 3,392 s each on 16 vCPUs (AMD EPYC, Intel Xeon).", "r²SCAN relaxation of the stack in the DFT code, 10 runs (375 atoms): 395 to 2,029 s each on 16 vCPUs (AMD EPYC, Intel Xeon)."]}